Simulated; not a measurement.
{"formula": "In2AsP", "space_group": "P-4m2", "property": "point defect", "of": {"defect": "As vacancy"}, "method": {"name": "r²SCAN+rVV10 supercell at one k-point, searched from several starting structures in PBEsol, corrected for its size, and set against HSE06's band edges", "program": "VASP 6.6.1, with our DFT code for the band edges and the permittivity, and pydefect 0.10.1 for the correction", "known_error": "Seven anion vacancies' levels were 0.6 eV from measured ones on average; formation energies were 0.5 eV off for Schottky and Frenkel pairs, nearly all in halides, and a like calculation of neutral oxygen vacancies was 0.8 eV off."}, "notes": ["Charges from +3 to −3 were calculated, in a supercell of 48 atoms whose images lie 11.2 Å apart. There, at one mean-value k-point, away from Γ, VASP relaxed 19 defect structures with PBEsol, and then, with r²SCAN+rVV10, the best at each charge that the defect held. A relaxation stops, often at its first step in the second functional, once it is predicted to gain under 4 meV more in the first or 8 meV in the second, and that gain is counted. One that runs out of steps may have up to 50 meV left. The size correction (after Kumagai and Oba) uses a static permittivity of 13.9 to 14.0 by axis."], "caution": "Some of these results are doubtful; see the notes after them.", "structure": {"cell": {"a": 4.231, "c": 5.98}, "sites": [["In", "2g", 0, 0.5, 0.2578], ["As", "1a", 0, 0, 0], ["P", "1c", 0.5, 0.5, 0.5]], "relaxed_in": "r²SCAN+rVV10", "starting_structure": "a calculated one from the Materials Project"}, "values": {"host_band_gap_eV": 0.88, "stable_charges": [1, -1], "further_charges_may_be_stable": true, "transition_levels": [{"charges": "+1/-1", "above_valence_band_eV": 0.62, "below_conduction_band_eV": 0.26}], "formation_energy_with_fermi_level_at_valence_band_top_eV": {"+3": 1.54, "+2": 1.57, "+1": 1.29, "0": 1.99, "-1": 2.53, "-2": 4.12}, "formation_energy_with_fermi_level_in_mid_gap_eV": 1.73, "growth_for_these_energies": {"favours_the_defect": "most", "chemical_potentials_from_elements_at_0_K_eV": {"As": -0.72}, "in_equilibrium_with": ["elemental In", "solid InP from the Materials Project"]}, "opposite_growth": {"chemical_potentials_from_elements_at_0_K_eV": {"As": -0.01}, "in_equilibrium_with": ["elemental P", "solid InAs from the Materials Project"], "adds_to_formation_energy_eV": 0.71}, "capture_of_a_carrier": {"charge_before": -1, "captures": "hole", "zero_phonon_line_eV": 0.54, "relaxation_energy_eV": 0.2, "mean_phonon_energy_meV": 16, "huang_rhys_factor": 13.0, "classical_barrier_to_nonradiative_capture_eV": 0.14, "emission_peak_if_radiative_eV": 0.34, "emission_width_at_300_K_eV": 0.25}}, "ground_state": {"method": "r²SCAN+rVV10", "program": "our DFT code", "energy_above_hull_meV_per_atom": 5, "magnetic_order": "none"}, "notes_on_the_results": {"notes": ["Aligned by the mean electrostatic potential, HSE06's valence-band top lies 0.18 eV below r²SCAN+rVV10's, and its conduction-band bottom 0.14 eV above r²SCAN+rVV10's, whose gap is 0.56 eV with the supercell's settings. Unless it is said below, a deep level stays put while those edges move, so its depth changes by that edge's shift.", "The level (+1/−1) takes more than one electron at once, but there the charge 0 lies 0.08 eV higher, so near that a negative U isn't shown.", "At a charge of +1, its 4 nearest In (at first 2.62 Å away) move by up to 0.3 Å outwards and 0.4 Å inwards. At a charge of −1, its 4 nearest In (at first 2.62 Å away) move about 0.35 Å inwards.", "At a charge of +3 it or the atoms near it can rearrange, but the best such structure that was found misses being stable by 0.25 eV where it comes nearest: its 4 nearest In (at first 2.62 Å away) move about 0.45 Å outwards.", "These energies put the crystal 5 meV per atom above its competing phases of other formulas, which is within the functional's error, so it is taken as level with them, which narrows the chemical potentials' range or fixes them.", "At a charge of −1 the defect can capture a hole from the valence-band top, which frees 0.54 eV. The atoms then move, by 4.4 amu^½ Å in mass-weighted distance, and give 0.20 eV to phonons, so the emission peaks at 0.34 eV. Of that relaxation, 0.03 eV is the correction for the cell's size, mostly for the ions' polarisation beyond it. The motion and its forces are only those within the cell. By the forces that set off that motion, the phonons' mean energy is 16 meV, and so the Huang–Rhys factor is 13. That makes the band 0.13 eV wide at half its height in the cold, and 0.25 eV at 300 K. The two states' parabolas cross 0.14 eV up, which is the classical barrier to capture without light. Any error in HSE06's gap passes into these energies. This capture is at the level (0/−1), 0.54 eV above the valence-band top and 0.34 eV below the conduction-band bottom. That isn't among the levels above, since the state at a charge of 0 misses being stable by 0.08 eV where it comes nearest. In that state, with one unpaired electron, its 4 nearest In (at first 2.62 Å away) move about 0.3 Å inwards. Stiff modes rule the phonons' mean energy, so the Huang–Rhys factor is a lower bound. In our tests in GaN, this method's emission peaks were 0.15 to 0.9 eV too low.", "With the Fermi level at the valence-band top, the formation energy is 5.76 eV at a charge of −3. By these runs that charge is never stable, and in a larger cell the defect may not keep it.", "Another form of this crystal is 3 meV per atom lower, so this one may be unstable to a distortion that this supercell can't hold.", "The remaining notes are on the crystal's structure and ground state.", "At its size, the gap in r²SCAN+rVV10 is typically 20 to 40% too narrow, by our tests, and can be under half the real one."]}, "run_times": {"this_property": ["Our DFT code, r²SCAN single point, 2 runs (4 atoms): 4 s (96 k-points) and 6 s (392 k-points) on 4 vCPUs (AMD EPYC).", "Our DFT code, r²SCAN single point with band energies, 3 runs (4 atoms): from 6 s (216 k-points, bands at 3 k-points) to 10 s (216 k-points, bands at 123 k-points) on 4 vCPUs (AMD EPYC), summing to 22 s.", "Our DFT code, HSE06 single point (4 atoms, 245 k-points): 21 s on 16 vCPUs (AMD EPYC).", "Our DFT code, r²SCAN DFPT Γ-point phonons, permittivity and Born charges with their ground state (4 atoms, 392 k-points, further k-points of its own for the field's response): 32 s on 16 vCPUs (AMD EPYC).", "pydefect, finite-size charge corrections, 23 runs: 1 to 3 s each on 4 vCPUs (AMD EPYC), summing to 43 s.", "Its runs, timed or not, include those on the perfect crystal, and any on an element, but not those behind its hull of competing phases."]}}